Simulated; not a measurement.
{"formula": "MgZrRhAl", "space_group": "F-43m", "property": "lattice thermal conductivity", "of": {"temperature_K": 600}, "method": {"name": "the phonons' Boltzmann equation with three-phonon, four-phonon and isotope scattering, and wave-like tunnelling between branches, on forces from r²SCAN", "program": "The DFT code, phono3py 4.13 and FourPhonon 1.3, with our own scripts for the force constants", "known_error": "In our test of r²SCAN near 300 K on 44 crystals that are bonded in three dimensions, it lay typically 13% above single crystals' measured values and 50% above polycrystals', and one in ten was off by a factor of 2."}, "notes": ["The crystal is taken as perfectly ordered, and any mixing of its elements on one kind of site, as in a solid solution, would usually lower the conductivity, and greatly if their masses differ widely.", "The conductivity is a mean over directions, for the perfect lattice as it is at 0 K, whether or not that survives to this temperature.", "The force constants were fitted to the forces in 84 randomly displaced supercells, with Born charges found by perturbation theory with r²SCAN.", "The strongest bonds set the cubic forces' share, which says little of a loosely held atom.", "The carriers' medians are weighted by the heat that each mode carries, and that of the free path needn't be the product of the other two. These medians follow whichever modes still carry the heat, so more scattering can raise them.", "Branches are counted from the lowest at each wavevector.", "The phonons' mesh has 3,375 wavevectors, and a listed mode's share of the heat is that of all its equivalent wavevectors together. The modes nearest Γ also stand for the longer waves that the mesh misses, so their shares, and those of the lowest frequencies, depend on the mesh.", "Tunnelling between branches is in the conductivity, and is left out of the shares of the heat and of the medians.", "Wavevectors q are in the reciprocal axes of the conventional cell.", "The remaining notes are on the crystal's structure and ground state.", "In an intermetallic compound, boride, carbide or silicide of a transition metal, the gap in r²SCAN can be too wide as well as too narrow."], "values": {"conductivity_W_per_m_K": 3.7, "isotopically_pure_conductivity_W_per_m_K": 3.7, "conductivity_in_100_nm_grains_W_per_m_K": 3.0, "frequency_below_which_heat_is_carried_in_100_nm_grains_cm-1": {"50%": 84, "90%": 196}, "percent_of_heat_by_the_lowest_three_branches_in_100_nm_grains": 83, "lattice_thermal_diffusivity_mm2_per_s": 1.5, "isochoric_heat_capacity_MJ_per_m3_K": 2.43, "heat_carriers": {"median_free_path_nm": 15, "median_speed_km_per_s": 2.9, "median_lifetime_ps": 4.6, "percent_of_heat_capacity_that_carries_half_the_heat": 1.9}, "frequency_below_which_heat_is_carried_cm-1": {"50%": 73, "90%": 186}, "percent_of_heat_by_frequency_cm-1": {"0 to 25": 6, "25 to 50": 17, "50 to 75": 28, "75 to 100": 22, "100 to 125": 10, "125 to 150": 4, "150 to 175": 1, "175 to 200": 3, "200 to 225": 3, "225 to 250": 1, "over 250": 4}, "percent_of_heat_by_branch": {"1": 34, "2": 25, "3": 27, "4": 1, "5": 1, "6": 4, "7 to 12": 7}, "modes_that_carry_the_most_heat": [{"branch": 3, "at": "q = (1/5, 1/15, 1/15)", "equivalent_wavevectors": 24, "frequency_cm-1": 66, "speed_km_per_s": 5.5, "lifetime_ps": 9.2, "percent_of_heat": 4.4}, {"branch": 3, "at": "q = (1/15, 1/15, 1/15)", "equivalent_wavevectors": 8, "frequency_cm-1": 38, "speed_km_per_s": 6.2, "lifetime_ps": 13, "percent_of_heat": 3.9}, {"branch": 3, "at": "q = (2/15, 2/15, 0)", "equivalent_wavevectors": 12, "frequency_cm-1": 58, "speed_km_per_s": 5.5, "lifetime_ps": 9.6, "percent_of_heat": 2.6}, {"branch": 2, "at": "q = (1/15, 1/15, 1/15)", "equivalent_wavevectors": 8, "frequency_cm-1": 17, "speed_km_per_s": 2.9, "lifetime_ps": 35, "percent_of_heat": 2.2}, {"branch": 1, "at": "q = (1/15, 1/15, 1/15)", "equivalent_wavevectors": 8, "frequency_cm-1": 17, "speed_km_per_s": 2.9, "lifetime_ps": 35, "percent_of_heat": 2.2}, {"branch": 1, "at": "q = (1/5, 1/15, 1/15)", "equivalent_wavevectors": 24, "frequency_cm-1": 35, "speed_km_per_s": 3.5, "lifetime_ps": 10, "percent_of_heat": 2.1}, {"branch": 3, "at": "q = (2/15, 0, 0)", "equivalent_wavevectors": 6, "frequency_cm-1": 36, "speed_km_per_s": 5.1, "lifetime_ps": 14, "percent_of_heat": 2.0}, {"branch": 2, "at": "q = (2/15, 0, 0)", "equivalent_wavevectors": 6, "frequency_cm-1": 26, "speed_km_per_s": 3.7, "lifetime_ps": 20, "percent_of_heat": 1.5}], "heat_capacity_weighted_anharmonic_linewidth_percent_of_frequency": 2.3, "cubic_forces_at_classical_thermal_displacements_percent_of_harmonic": 16, "four_phonon_percent_of_heat_carrying_phonons_scattering": 7, "tunnelling_percent_of_conductivity": 6}, "structure": {"cell": {"a": 6.43}, "sites": [["Mg", "4a", 0, 0, 0], ["Zr", "4c", 0.25, 0.25, 0.25], ["Rh", "4b", 0.5, 0.5, 0.5], ["Al", "4d", 0.75, 0.75, 0.75]], "relaxed_in": "r²SCAN", "starting_structure": "a calculated one from the Open Quantum Materials Database"}, "ground_state": {"method": "r²SCAN", "program": "dft", "energy_above_hull_meV_per_atom": 53, "magnetic_order": "none"}, "notes_on_the_results": {"notes": ["The conductivity would be 8% higher without four-phonon scattering, and 1% higher in the relaxation-time approximation.", "Our own correction for the longest sound waves, which phono3py's mesh samples poorly, gives 7% of the conductivity.", "The grains' walls are taken to scatter every phonon. The conductivity in grains includes 0.19 W/(m K) of tunnelling, which was calculated again with the walls' scattering added to the modes' widths.", "Tunnelling isn't calculated again for the mean values without four-phonon scattering and with one isotope of each element, but is held at 0.21 W/(m K).", "By the fitted force constants, the lowest optical mode at Γ is 159 cm⁻¹, with 56% of its kinetic energy on Rh, 18% on Zr and 17% on Mg; and the lowest mode of the waves that double the cell, at L, is 101 cm⁻¹, moving the atoms mostly across the wavevector, with 58% of its kinetic energy on Rh and 33% on Zr. A mode can be low because its atoms are heavy, so these shares needn't show which atom is held most loosely.", "A separate calculation of its harmonic spectrum, by frozen waves, found no imaginary mode at its own wavevectors."]}, "run_times": {"this_property": ["Drawing of randomly displaced supercells: 1 s on 4 vCPUs (Intel Xeon).", "r²SCAN single point, 16 runs (32 atoms): from 6 s (18 k-points) to 19 s (36 k-points) on 16 vCPUs (AMD EPYC), summing to 2.9 min.", "r²SCAN single point, 72 runs: from 10 s (20 atoms, 16 k-points) to 23 s (24 atoms, 24 k-points) on 4 vCPUs (AMD EPYC), summing to 21 min.", "r²SCAN DFPT permittivity and Born charges with their ground state (4 atoms, 7×7×7 k-mesh, further k-points of its own for the field's response): 13 s on 4 vCPUs (AMD EPYC).", "phono3py and FourPhonon, phonon Boltzmann transport with three-phonon scattering and randomly sampled four-phonon processes, after a fit of force constants to given forces (4 atoms, 3,375 three-phonon q-points): 2.5 min on 16 vCPUs (AMD EPYC).", "Together these used 2.8 vCPU-hours."]}}